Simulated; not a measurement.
{"formula": "K3AsS3", "space_group": "P2_13", "property": "dielectric response", "method": {"name": "r²SCAN perturbation theory for the field, and r²SCAN+rVV10 finite displacements for the vibrations, at 0 K", "program": "dft", "known_error": "In our tests against measurements, in r²SCAN, electronic permittivities of main-group and closed-shell compounds were typically 4% too high (65 crystals), and static ones under 20 were 4% off (85, mostly measured at room temperature)."}, "notes": ["The indices and the reflectance, at normal incidence, hold well below the gap and above the vibrations, and the polarisability is by Clausius and Mossotti's relation.", "Tensors have x along a and y in the plane of a and b, and a Born tensor is that of the atom at its site's listed position, with a row for each direction of the field. An element's sites are numbered in the structure's order.", "The listed frequencies are harmonic, at Γ and transverse, with each degenerate set given once. Stability away from Γ wasn't calculated.", "The static permittivity is for a cell that keeps its shape, so it leaves out any part from a piezoelectric strain.", "The remaining notes are on the crystal's structure and ground state.", "The gap in r²SCAN+rVV10 is typically 20 to 30% too narrow, by our tests."], "structure": {"cell": {"a": 9.294}, "sites": [["K", "4a", 0.0742, 0.0742, 0.0742], ["K", "4a", 0.3116, 0.3116, 0.3116], ["K", "4a", 0.8148, 0.8148, 0.8148], ["As", "4a", 0.5248, 0.5248, 0.5248], ["S", "12b", 0.0064, 0.2073, 0.4029]], "relaxed_in": "r²SCAN+rVV10", "starting_structure": "a calculated one from the Materials Project"}, "values": {"static_permittivity": 7.78, "electronic_permittivity": 3.48, "ionic_permittivity": 4.31, "refractive_index": 1.86, "principal_refractive_indices": [1.864, 1.864, 1.864], "birefringence": 0.0, "reflectance_below_the_gap": 0.091, "electronic_polarisability_Å3_per_formula_unit": 21.7, "static_permittivity_tensor": [[7.78, 0, 0], [0, 7.78, 0], [0, 0, 7.78]], "electronic_permittivity_tensor": [[3.48, 0, 0], [0, 3.48, 0], [0, 0, 3.48]], "born_charges_e": [{"site": "K1", "mean": 1.32, "tensor": [[1.32, -0.06, 0.1], [0.1, 1.32, -0.06], [-0.06, 0.1, 1.32]]}, {"site": "K2", "mean": 1.03, "tensor": [[1.03, 0.05, 0.2], [0.2, 1.03, 0.05], [0.05, 0.2, 1.03]]}, {"site": "K3", "mean": 1.03, "tensor": [[1.03, -0.18, -0.19], [-0.19, 1.03, -0.18], [-0.18, -0.19, 1.03]]}, {"site": "As", "mean": 1.54, "tensor": [[1.54, -0.55, -0.57], [-0.57, 1.54, -0.55], [-0.55, -0.57, 1.54]]}, {"site": "S", "mean": -1.64, "tensor": [[-1.16, -0.2, 0.03], [0.04, -2.43, 0.28], [0.01, 0.65, -1.34]]}], "infrared_active_frequencies_cm-1": [55, 61, 65, 81, 88, 90, 105, 118, 120, 140, 146, 158, 166, 173, 219, 222, 233, 327, 329, 366], "permittivity_that_each_adds": [1.15, 0.04, 0.07, 0.19, 0.81, 0.0, 0.39, 0.06, 0.17, 0.08, 0.03, 0.34, 0.01, 0.06, 0.23, 0.03, 0.12, 0.52, 0.0, 0.01], "other_optical_frequencies_cm-1": [49, 58, 72, 77, 86, 88, 137, 153, 159, 177, 216, 235, 319, 360], "highest_polar_longitudinal_frequency_cm-1": 367}, "ground_state": {"method": "r²SCAN+rVV10", "program": "dft", "energy_above_hull_meV_per_atom": 0, "magnetic_order": "none"}, "notes_on_the_results": {"notes": ["Of the 4.31 that the ions add to the mean permittivity, 1.15 comes from the vibration at 55 cm⁻¹ (kinetic energy 44% K, 34% S and 22% As), 0.81 from that at 88 cm⁻¹ (86% K) and 0.52 from that at 327 cm⁻¹ (66% S and 33% As). The polar vibrations' mean frequency, weighted by what each adds and taken over inverse squares, is 83 cm⁻¹.", "The lowest optical vibration's kinetic energy is 46% As, 36% S and 18% K, and the highest one's 77% S and 22% As."]}, "run_times": {"this_property": ["r²SCAN+rVV10 finite-difference Γ-point phonons with their ground state (28 atoms, 3×3×3 k-mesh): 1.7 min on 16 vCPUs (AMD EPYC).", "r²SCAN DFPT permittivity and Born charges with their ground state (28 atoms, 3×3×3 k-mesh, further k-points of its own for the field's response): 25 s on 16 vCPUs (AMD EPYC).", "Together these used 34 vCPU-minutes."]}}